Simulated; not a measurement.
{"formula": "USnO", "space_group": "P4/nmm", "property": "band gap", "method": {"name": "HSE06, without phonons or spin–orbit coupling", "program": "dft", "known_error": "In our tests HSE06 left no gap in two magnets that are measured to have one of about 1 eV or more."}, "notes": ["The calculation keeps the crystal's symmetry, so it could miss a gap that needs orbitals or charges to order, or atoms to pair.", "The remaining notes are on the crystal's structure and ground state.", "A partly filled 5f shell has several states in r²SCAN, and a calculation can end in one that is up to 0.1 eV per atom above the lowest, with another gap and another ranking of the magnetic orders. In our tests, r²SCAN's volumes for metals with moments on uranium ran from 4% too small to 7% too large.", "DFT can miss strong correlation in the 5f bands of uranium, so the real states at the Fermi level may be quite different.", "Without a U, r²SCAN can turn an insulating oxide or halide with moments into a metal.", "r²SCAN can give a metal moments that are too large, or that the real one lacks, and can choose the wrong order."], "caution": "Some of these results are doubtful; see the notes after them.", "values": {"band_gap_eV": 0.0}, "structure": {"origin_choice": 2, "cell": {"a": 3.994, "c": 7.888}, "sites": [["U", "2c", 0.25, 0.25, 0.1544], ["Sn", "2c", 0.25, 0.25, 0.5777], ["O", "2a", 0.75, 0.25, 0]], "relaxed_in": "r²SCAN", "starting_structure": "a calculated one from the Alexandria database"}, "ground_state": {"method": "r²SCAN", "program": "dft", "energy_above_hull_meV_per_atom": 31, "band_gap_eV": 0.0, "band_gap_with_spin_orbit_eV": 0.0, "magnetic_order": "ferromagnetic", "kind_of_order_is_decided_in_this_method": false}, "notes_on_the_results": {"notes": ["Neither spin has a gap at the Fermi level in HSE06.", "HSE06's state is the lower of two that were found with the d or f orbitals filled differently, by 7 meV per atom.", "The remaining notes are on the crystal's structure and ground state.", "The ground state's moments on uranium are the spins alone, without the orbital moments that spin–orbit coupling brings. The real moments on uranium, and their order, may be quite different, and in many such metals they vanish.", "The magnetic order is undecided, since an order that lay near or below parallel spins in rougher runs has no final run on this structure.", "A distortion to a lower symmetry shifts atoms by up to 0.03 Å, which is averaged out in the structure that is given.", "Spin–orbit coupling takes the ground state's density of states at the Fermi level from 0.51 to 0.63 per eV per atom."]}, "run_times": {"this_property": ["HSE06 single point with band energies, 4 runs (6 atoms, 128 k-points, bands at 10 k-points, spin-polarised): 11 to 42 min each on 16 vCPUs (AMD EPYC), summing to 87 min.", "PBEsol+U single point, 4 runs (6 atoms, 18 k-points, spin-polarised): 7 to 63 s each on 4 vCPUs (AMD EPYC), summing to 91 s.", "PBEsol+U search for the lowest filling of the orbitals (6 atoms, 18 k-points, spin-polarised, light settings): 70 s on 4 vCPUs (AMD EPYC).", "Together these used 24 vCPU-hours."]}}